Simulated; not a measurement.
{"formula": "LiCu6Al6", "space_group": "Immm", "property": "optical response and colour of a metal", "method": {"name": "r²SCAN", "program": "dft", "known_error": "In our tests on 21 metals, its reflectance near 633 nm missed the measured one by 4 percentage points in the median, but by 19 to 28 in copper, TiN and AuAl₂, and in an earlier test by 38 in VN."}, "notes": ["The spectrum is that of independent particles, without local fields or spin–orbit coupling. The free electrons' damping isn't calculated, but taken as 0.1 eV. The transitions between bands are smeared by 0.1 eV, and their lifetimes, which would smooth peaks and dips, are left out.", "A reflectance is a flat surface's at normal incidence, and the colour is that of its mirror reflection in daylight. They and ε are means over polarisations. The film is free-standing and has that mean ε, and the sunlight is AM1.5G. The sphere is far smaller than the wavelength, and a value for a range is a mean over photon energy. The dip is the lowest clear local minimum from 390 to 750 nm, and its place is only rough.", "r²SCAN puts the filled d bands of Cu too high, so any transitions from them begin too low, in a true metal by some tenths of an eV.", "The lowest plasmon is taken as the first energy at which ε₁ rises through zero with an ε₂ under 2, or under 5 if that zero is sharp. The strongest peak of energy loss can lie far higher. Over 8 eV ε₁ often grazes zero, so the plasmon can be many eV wide, and another zero could have counted. Its energy hasn't been tested against measurement."], "structure": {"cell": {"a": 4.982, "b": 8.418, "c": 8.531}, "sites": [["Li", "2a", 0, 0, 0], ["Cu", "4h", 0, 0.263, 0.5], ["Cu", "8k", 0.25, 0.25, 0.25], ["Al", "4g", 0, 0.3432, 0], ["Al", "4i", 0, 0, 0.3439], ["Al", "4j", 0.5, 0, 0.188]], "relaxed_in": "r²SCAN", "starting_structure": "a calculated one from the Alexandria database"}, "values": {"unscreened_plasma_energy_of_free_electrons_eV": 5.13, "least_unscreened_plasma_energy_over_polarisations_eV": 4.82, "polarisation_of_plasmon_and_onset": "along a", "lowest_plasmon_eV": 15.83, "interband_onset_eV": null, "reflectance_percent": {"450 nm": 64, "550 nm": 60, "633 nm": 67, "650 nm": 68}, "permittivity_at_633_nm": {"ε1": -12, "ε2": 20}, "dip_in_reflectance": {"wavelength_nm": 520, "reflectance_percent": 58}, "interband_ε2": {"0.5 eV": 89, "0.75 eV": 79, "1 eV": 58, "1.25 eV": 46, "1.5 eV": 31, "2 eV": 19, "3 eV": 17, "5 eV": 5.4}, "plasmonic_quality_−ε1/ε2_at_633_nm": 0.59, "colour_CIELAB": {"L*": 82, "a*": 6, "b*": -2, "C*": 6}, "sunlight_absorbed_by_an_opaque_piece_percent": 30, "daylight_through_a_10_nm_film_percent": 21, "width_of_hyperbolic_range_eV": 0.0, "absorption_of_a_small_sphere_in_water_um2_per_um3": {"400 to 700 nm": 12, "700 to 1350 nm": 3.2}, "mean_interband_ε2_from_800_to_2500_nm": 59}, "ground_state": {"method": "r²SCAN", "program": "dft", "energy_above_hull_meV_per_atom": 0, "magnetic_order": "none"}, "notes_on_the_results": {"notes": ["The free electrons' plasma energy is 5.13 eV (5.7 along a, 4.8 along b and 4.8 along c). The plasmon is given for light polarised along a, where the crystal conducts best. With the transitions between bands, the lowest plasmon lies at 15.83 eV, where that polarisation's ε₁ rises through zero and ε₂, with the free electrons' part, is 0.57.", "For light polarised along a, the ε₂ of the transitions between bands is already over 1 at 0.3 eV, the lowest energy that is looked at, so no onset is given. A clear window, in which it stays under 1 just above the plasmon, is looked for only where the plasmon lies under 5 eV.", "At 633 nm, depending on the polarisation, it reflects 63% along a, 66% along b and 72% along c, a contrast of 9 points.", "The absorption of a small sphere of it in water has no strong, clear peak between 0.5 and 5 eV, but rises to 93 μm² per μm³ by 5 eV. The sphere's plasmon needs ε₁ near −3.5 and a small ε₂.", "From 0.63 eV to 0.74 eV, ε₁ is negative for one polarisation and positive for another. But to count as hyperbolic it has to be larger in size than ε₂ in both, and no such range is 0.05 eV wide. Within that stretch it comes nearest at 0.68 eV, where ε is −75 + 98i along a, 3.3 + 86i along b and −27 + 87i along c."]}, "run_times": {"this_property": ["r²SCAN single point with independent-particle optics (13 atoms, 375 k-points, 126 bands, k·p interpolation between the k-points): 3.1 min on 4 vCPUs (Intel Xeon)."]}}